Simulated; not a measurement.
{"formula": "LiSrAlF6", "space_group": "P-31c", "property": "the elastic constants, and the bulk, shear and Young's moduli, in a hybrid", "method": {"name": "small strains in a hybrid, starting from the crystal as relaxed in PBE0", "program": "dft", "run_in": "PBE0", "as_run": ["The DFT code strained the relaxed crystal in PBE0. Its stresses are corrected for a coarse k-mesh by runs of r²SCAN."], "in_general": "The crystal is strained slightly along each independent direction, in the hybrid that relaxed it and its own magnetic order. Each cell's atoms are relaxed on a coarse k-mesh, and r²SCAN's change of stress on a fine one corrects for that, except in a magnetic or correlated insulator, or where a strain nearly closes r²SCAN's gap. The moduli are Hill's means at 0 K. The DFT code relaxes the crystal and each strained cell's atoms, and gives the stresses. Our own scripts combine them and fit the constants."}, "notes": ["The DFT code strained the relaxed crystal in PBE0. Its stresses are corrected for a coarse k-mesh by runs of r²SCAN."], "structure": {"cell": {"a": 5.094, "c": 10.288}, "sites": [["Li", "2c", "1/3", "2/3", 0.25], ["Sr", "2b", 0, 0, 0], ["Al", "2d", "2/3", "1/3", 0.25], ["F", "12i", 0.0316, 0.3866, 0.6492]], "relaxed_in": "PBE0", "starting_structure": "a calculated one from the Materials Project"}, "values": {"bulk_modulus_in_GPa": 63, "shear_modulus_in_GPa": 32, "Young's_modulus_in_GPa": 81}, "notes_on_the_results": {"notes": ["Elastic constants in GPa (atoms relaxed under strains of about 1%, x along a and y in the plane of a and b): C₁₁ = 102, C₁₂ = 38.1, C₁₃ = 45.6, C₃₃ = 104, C₄₄ = 43.4, C₁₅ = 18.8.", "A polycrystal, by Hill's mean: bulk modulus 63.0 GPa, shear modulus 31.7 GPa, Young's modulus 81.5 GPa, Poisson's ratio 0.28.", "Held at PBE0's lattice and not its own, and with its atoms relaxed, r²SCAN gives a bulk modulus of 61.9 GPa and a shear modulus of 31.3 GPa."]}, "run_times": {"this_calculation": ["r²SCAN relaxation in a fixed cell for the elastic constants, 5 runs (18 atoms, 108 k-points): from 9 s to 34 s (both of those: 4 steps) on 16 vCPUs, summing to 82 s.", "PBE0 relaxation in a fixed cell for the elastic constants, 4 runs (18 atoms, 18 k-points): from 11 s (2 steps) to 27 s (3 steps) on 16 vCPUs (Intel Xeon), summing to 76 s.", "r²SCAN single point for the elastic constants, 8 runs (18 atoms): from 8 s (18 k-points) to 18 s (108 k-points) on 4 vCPUs (Intel Xeon), summing to 1.7 min.", "Together these used 49 vCPU-minutes."]}}